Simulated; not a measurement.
{"formula": "Ca2(C2O4)Cl2·2H2O", "space_group": "C2/m", "property": "point defect", "of": {"defect": "O vacancy", "site": ["O", "4h", 0, 0.1895, 0.5]}, "method": {"name": "DD-RSH-CAM supercell at one k-point, with the atoms held where r²SCAN left them after a search in PBEsol, and corrected for its size", "program": "VASP 6.6.1, with our DFT code for the band gap and the permittivities, and pydefect 0.10.1 for the correction", "known_error": "Seven anion vacancies' levels were 0.2 eV from measured ones on average."}, "notes": ["Only the nearest neighbours are listed, so longer bonds may be left out.", "In our tests on nine oxides of Zn, Cd or main-group metals, DD-RSH-CAM's gap was always wider than the measured one, by 0.7 eV on average. So this gap may be too wide, and levels may lie nearer one edge or both than is given.", "The remaining notes are on the crystal's structure and ground state.", "The gap in r²SCAN is typically 20 to 30% too narrow, by our tests."], "caution": "Some of these results are doubtful; see the notes after them.", "values": {"host_band_gap_eV": 7.65, "stable_charges": [2, 0], "transition_levels": [{"charges": "+2/0", "above_valence_band_eV": 2.92, "below_conduction_band_eV": 4.73}]}, "structure": {"cell": {"a": 9.779, "b": 7.346, "c": 6.931, "beta": 130.84}, "sites": [["Ca", "4i", 0.1364, 0, 0.8866], ["H", "8j", 0.0903, 0.2722, 0.5282], ["C", "4g", 0, 0.3942, 0], ["O", "4h", 0, 0.1895, 0.5], ["O", "8j", 0.1108, 0.3178, 0.9916], ["Cl", "4i", 0.2362, 0, 0.3784]], "relaxed_in": "r²SCAN", "starting_structure": "a measured one from the Crystallography Open Database"}, "ground_state": {"method": "r²SCAN", "program": "our DFT code", "energy_above_hull_meV_per_atom": 2, "magnetic_order": "none"}, "notes_on_the_results": {"notes": ["Charges from +2 to −2 were calculated, in a supercell of 64 atoms whose images lie 9.8 Å apart. There, at one mean-value k-point, away from Γ, VASP relaxed 16 defect structures with PBEsol, and then, with r²SCAN, the best at each charge that the defect held. A relaxation stops, often at its first step in the second functional, once it is predicted to gain under 4 meV more in the first or 8 meV in the second, and that gain is counted. One that runs out of steps may have up to 50 meV left. The size correction (after Kumagai and Oba) uses a static permittivity of 5.9 to 6.7 by axis. Of two sites it is on the one that is lowest at a charge of 0, by 1.59 eV in PBEsol. Its other charges were started only there, and on another site its levels may differ.", "VASP then ran DD-RSH-CAM on three of the defect's structures and on the perfect cell, with the atoms held. Those are the states that were stable in r²SCAN or might become so, and the hybrid hasn't tested any other charge. The valence-band top is the perfect cell's highest level, moved by r²SCAN's step from its k-point to the true top, and the gap of 7.7 eV is DD-RSH-CAM's by our DFT code. DD-RSH-CAM's share of exact exchange falls from 100% at short range to 36% at long range, which is the inverse of the crystal's electronic permittivity, and is half way between at 0.3 Å.", "As the Fermi level rises through the gap, the defect's charge goes from +2 to 0. (+2/0) lies 2.92 eV above the valence-band top and 4.73 eV below the conduction-band bottom. It takes more than one electron at once (negative U), and there the charge +1 lies 1.07 eV higher. No negative state was found to be stable in the gap.", "Counting from the valence-band top, the study from r²SCAN's energies, in HSE06's gap of 5.3 eV, has (+2/0) at 1.40 eV. That puts (+2/0) 3.86 eV below HSE06's conduction-band bottom.", "At a charge of 0, its 2 nearest H (at first 0.98 Å away) move about 0.55 Å inwards, and two H have formed a bond of 0.75 Å. At a charge of +2, one H atom nearby moves 1.7 Å away from the site, and then has 1 O at 1.02 Å, while one other H atom moves 1.3 Å away from the site, and 4 atoms have between them formed 1 H–O bond of 1.02 Å and 1 Cl–H bond of 1.46 Å.", "At a charge of +2, DD-RSH-CAM leaves a force of 1.1 eV/Å, net of any in the perfect cell, on an atom, so that state might gain up to some tenths of an eV by relaxing."]}, "run_times": {"this_property": ["Our DFT code, r²SCAN DFPT permittivity and Born charges with their ground state (16 atoms, 45 k-points, further k-points of its own for the field's response): 11 s on 16 vCPUs (AMD EPYC).", "Our DFT code, RPA@r²SCAN dielectric matrix at one q-point with its ground state (16 atoms, 4 k-points, 786 empty bands, 150 eV screening cutoff): 28 s on 16 vCPUs (Intel Xeon).", "Our DFT code, DD-RSH-CAM single point (16 atoms, 3×3×3 k-mesh): 28 s on 16 vCPUs (Intel Xeon).", "Our DFT code, DD-RSH-CAM's screened stand-in single point with band energies (16 atoms, 3×3×3 k-mesh, bands at 5 k-points): 31 s on 16 vCPUs (AMD EPYC).", "Our DFT code, r²SCAN single point (16 atoms, 45 k-points): 8 s on 4 vCPUs (AMD EPYC).", "Our DFT code, HSE06 single point with band energies (16 atoms, 3×3×3 k-mesh, bands at 5 k-points): 40 s on 16 vCPUs (AMD EPYC).", "Our DFT code, r²SCAN single point with band energies (16 atoms, 100 k-points, bands at 4 k-points): 12 s on 4 vCPUs (AMD EPYC).", "Our DFT code, r²SCAN DFPT Γ-point phonons, permittivity and Born charges with their ground state (16 atoms, 45 k-points, further k-points of its own for the field's response): 18 s on 16 vCPUs (AMD EPYC).", "pydefect, finite-size charge corrections, 15 runs: 2 to 6 s each on 4 vCPUs (Intel Xeon), summing to 34 s.", "Its runs, timed or not, include those on the perfect crystal, and the semilocal search for the defect's structures."]}}